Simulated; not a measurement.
{"title": "A matched pair for the selective deposition of Ru: Ru(cymene)(chd), with no inhibitor, on oxidised Mo and on SiO₂", "precursor": "Ru(cymene)(chd) [(1,3-cyclohexadiene)(p-cymene)ruthenium]", "co-reactant": "H₂ [hydrogen]", "series": ["Selective deposition: Ru(cymene)(chd) [(1,3-cyclohexadiene)(p-cymene)ruthenium], with no inhibitor, on two surfaces. The first is each member in turn, and the second is amorphous SiO₂ with 4.1 OH per nm²", "Selective deposition: each precursor, with no inhibitor, on two surfaces. The first is amorphous MoO₃ with 4.1 OH per nm² (a model of molybdenum's native oxide), and the second is amorphous SiO₂ with 4.1 OH per nm²"], "method": "Plane-wave PAW DFT, on periodic slabs. Learned potentials quenched any glass and proposed the poses and paths, and r²SCAN+rVV10 refined the lowest, so it gives the structures, bond lengths and charges. The other functionals' energies are single points on those structures, with hybrids only where the slab has a gap. A lower pose or path may exist, and only a few sorts of first reaction were searched.", "known_errors": "Such calculations failed our test of whether they predict a measured selectivity. A kinetic rule, which we fixed beforehand, turned their energies into a call of growth on one surface, on the other, or with no selectivity. It was right for 22 of 50 published cases (44%), where always saying “no selectivity” is right for 25. Of the 25 selective cases it got 6 and had 3 backwards, and it called 9 of the other 25 selective. Where all the functionals agreed it was right for 19 of 38. On 24 further cases it got 11, as does that same guess. This tests the slabs, the energies and that rule together, and says nothing of any one energy's accuracy. The simpler comparisons of rates that are given here weren't tested themselves, and neither they nor the methods' agreement should be read as a forecast of whether or where a film grows. Each surface is one small, ideal patch, which is taken to stay as it is. A rate is that of the most reactive site that was found, however scarce, so a face with few such sites can seem as reactive as one with many. Steps, grain boundaries, dirt, later reactions, the precursor's decomposition in the gas and the growth of nuclei are left out, so a ratio of first steps' rates isn't a film's selectivity. This method's transition states missed our check against measurements: r²SCAN+rVV10 put 18 of 19, mostly of small molecules on silicon and metals, lower against the gas than experiments do, and was off by 0.38 eV on average (76% of their mean size, or 3.7 decades in a rate at 250 °C), and rev-vdW-DF2 by 0.30 eV (59%). A second check judged r²SCAN+rVV10's mean errors by pass marks that we fixed beforehand. Its measurements are mostly of small molecules, and its desorptions mostly of weakly bound ones, near 200 K. The 55 free-energy barriers to desorption from metals were 22% off, mostly too high, which passes, but is no better than guessing one value for all (rev-vdW-DF2 was 30% off, mostly too low, and misses). Without Au and Ag r²SCAN+rVV10's error is 32%, which would miss. The 31 on bare oxides and graphite were 18% off, which passes (rev-vdW-DF2 was 29% off, and misses). The 20 prefactors of desorption were 1.5 decades off, mostly too high, which only just passes, but is no better than guessing one value for all. The 16 free-energy barriers to a first reaction on metals were 26% off, mostly too low, which misses (rev-vdW-DF2 was 26% off, mostly too low, and misses). The 14 free-energy barriers to a layer's decomposition on metals were 51% off, mostly too high, which misses, and is no better than guessing one value for all (rev-vdW-DF2 was 50% off, and misses). The worst was four times too high, in a perfect layer that left its fragments no free site, and 3 more layers gave no value. The 10 chances that a precursor reacts at a collision were 4.2 decades off, too high in 8, which misses, and is no better than guessing one value for all (rev-vdW-DF2 was 4.0 decades off, too high in 8, and misses). About half of those references are our estimates from the dose that saturates a face, whereas the calculation is for its best site. The 12 chances that H₂ or CH₄ reacts at a collision with a metal were 1.6 decades off, too high in 12, which passes (rev-vdW-DF2 was 1.0 decades off, too high in 10, and passes). The 43 full layers' densities were 27% off, which misses. On metals the outcome was right for 42 of 43 molecules that react on heating, and 18 of 27 that leave whole, which misses. Another 5 of its slowest cases hadn't ended. No rate was checked for a precursor of Mo, Ru or Hf, on a native oxide, or for any precursor on a layer. The SiO₂ slab isn't in its lowest form. The values here count from the slab as it was prepared, unless they say otherwise.", "definitions": "Energies are electronic ones, in eV, with no zero-point term. A binding energy, a top and a reaction energy count from the surface and the molecule apart, and are negative where they lie lower. A reaction's top is its highest saddle, or what stands in for one, and its products may lie higher still. Its barrier is that top above the whole molecule's bound state, as it's given. No barrier was searched between that state and the gas or a path's start, so the desorption barrier is taken as the binding's size. A reaction's values are those of the site where its path was followed, and its product may lie lower at another. A table of the fastest reaction's rates takes each method's own fastest at each temperature. A star marks what is bound to the surface, and ·H a molecule or ligand that has taken up a hydrogen.", "rates": {"about": "Rates are by transition-state theory, from each named method's energies on r²SCAN+rVV10's structures, with a value for each temperature. The spread is the range of the methods' logarithms. rev-vdW-DF2 and optB88-vdW are close kin, so their agreement shows little. Gases are ideal, with their translation, rigid rotation, symmetry number and spin. Calculated vibrations are r²SCAN+rVV10's harmonic ones, of the whole molecule and of the surface's light atoms that it engages. A small imaginary one counts as real, and any under 50 cm⁻¹ is raised to that. Estimated vibrations come from a rule of ours, which turns a gas's rigid motions into soft vibrations and is fitted to calculated ones, so their prefactors are only typical ones. On 919 calculated states, most of them outside that fit, it misses the free energy's thermal part by 12% on average (about 13-fold in a rate at 280 °C), and by far more with bulky ligands, so it's shifted to match a like calculated state where there is one. Where H₂ meets a precursor's fragment, the estimate for a top or an added product is instead the median of the like calculated ones, which misses those by 7% on average. Every site is taken to cover 0.2 nm², to match the calculated one, to ignore its neighbours and to trap each molecule that strikes it while it's empty. Desorption follows from that by detailed balance. “At once” marks a constant over kT/h, about 10¹³ s⁻¹, where this theory fails and no spread is given. A reaction's rate is how fast an unreacted site is converted for good, if that were its only reaction. A product can fall back until its by-product leaves, or until a further step uses it up, which is assumed to take a second. Only the time that a site spends unreacted is counted, so a rate can exceed that step's. The rate includes the wait for a molecule, so it can't exceed the collisions, and methods that all reach that limit may still differ on the barrier. Tunnelling, other conformers and a weakly bound molecule's free gliding are left out, so the spread isn't the whole error. These are single steps on an ideal face, and not rates of growth.", "celsius": [150, 250, 350], "pressures_Pa": {"co-reactant": 100}}, "surfaces": {"oxidised Mo": {"is": "amorphous MoO₃ with 4.1 OH per nm² (a model of molybdenum's native oxide)", "note": "This is one patch of 1.5 nm² of one glass, whose sites differ from each other and from other patches'. It has a hollow about 5 Å deep. All of its Mo is Mo(VI), where a real native oxide has lower oxides and the metal beneath it, which can take or give electrons.", "slab's_band_edges_from_the_vacuum_eV": {"r²SCAN+rVV10": {"highest_filled": -8.36, "lowest_empty": -6.07}, "HSE06-D3(BJ)": {"highest_filled": -9.15, "lowest_empty": -5.84}}}, "SiO₂": {"is": "amorphous SiO₂ with 4.1 OH per nm²", "note": "This is one patch of 1.5 nm² of one glass, whose sites differ from each other and from other patches'. It has strained small rings, and hollows about 5 Å deep.", "slab's_band_edges_from_the_vacuum_eV": {"r²SCAN+rVV10": {"highest_filled": -8.15, "lowest_empty": -1.93}, "HSE06-D3(BJ)": {"highest_filled": -9.09, "lowest_empty": -1.75}}}}, "precursor_on_the_clean_surfaces": {"SiO₂": {"cell": "1.45 nm², 101 atoms before the gas, 1×1 k-points and 540 eV", "whole_molecule": {"held_by": "no bond or hydrogen bond, going by distances", "shortest_distances_Å": {"its Ru to the face's H": 2.72}, "its_most_stretched_bond": "Ru–C, by 3%", "bader_charge_of_the_bound_molecule_e": 0.1, "binding_energy_eV": {"r²SCAN+rVV10": -1.28, "rev-vdW-DF2": -1.12, "optB88-vdW": -1.56, "HSE06-D3(BJ)": -1.37, "ωB97M-V": -1.41, "spread": "0.44 eV (34%)"}, "vibrations": "calculated", "desorption": {"log10_rate_constant_per_second": {"r²SCAN+rVV10": [5.4, 8.0, 9.8], "rev-vdW-DF2": [7.2, 9.5, 11.0], "optB88-vdW": [2.0, 5.2, 7.4], "HSE06-D3(BJ)": [4.3, 7.1, 9.0], "ωB97M-V": [3.8, 6.8, 8.7], "spread": [5.2, 4.3, 3.6]}}}, "fastest_reaction_by_r²SCAN+rVV10_at_250_C": {"equation": "O–H* + Ru(cymene)(chd) → O–Ru(cymene)(chd·H)*", "doubts": ["Some of these results are doubtful; see the notes after them."], "sort": "addition of the face's O–H to its chd ligand and its Ru", "lengths_at_its_top_Å": {"O–H, parting": 2.16, "H–C, forming": 1.1, "Ru–O, forming": 3.05}, "bader_charge_of_the_gas's_atoms_at_its_end_e": 0.79, "barrier_eV": {"r²SCAN+rVV10": 0.64, "rev-vdW-DF2": 0.65, "optB88-vdW": 0.58, "HSE06-D3(BJ)": 0.71, "ωB97M-V": 0.65, "spread": "0.13 eV (20%)"}, "vibrations": "calculated", "notes_on_the_results": {"doubts": ["By r²SCAN+rVV10 at 250 °C its product mostly falls back, so its rate rests on the assumed further step, and would be higher if that is quicker.", "Its saddle is very loose, or another motion's."]}}, "other_reactions": [{"equation": "O–H* + Ru(cymene)(chd) → O–Ru(chd)(cymene·H)*", "doubts": ["Some of these results are doubtful; see the notes after them."], "notes_on_the_results": {"doubts": ["At 250 °C its product mostly falls back.", "A path with a saddle 0.20 eV lower was passed over, for its poorer product or its other stages.", "Its reaction energy is that of a lower form of the product, to which no way was calculated."]}}, {"equation": "Ru(cymene)(chd) → Ru(cymene)* + chd, with further changes of bonds", "doubts": ["Some of these results are doubtful; see the notes after them."], "notes_on_the_results": {"doubts": ["Its saddle is very loose, or another motion's.", "Bonds other than its own changed too, and the energies include that."]}}]}}, "co_reactant_on_the_clean_surface": {"oxidised Mo": {"cell": "1.46 nm², 105 atoms before the gas, 1×1 k-points and 540 eV", "doubts": ["Some of these results are doubtful; see the notes after them."], "whole_molecule": {"held_by": "no bond or hydrogen bond, going by distances", "shortest_distances_Å": {"its H to the face's H": 2.06}, "bader_charge_of_the_bound_molecule_e": 0.01, "binding_energy_eV": {"r²SCAN+rVV10": -0.12, "rev-vdW-DF2": -0.12, "optB88-vdW": -0.14, "HSE06-D3(BJ)": -0.16, "ωB97M-V": -0.12, "spread": "0.04 eV (33%)"}, "vibrations": "calculated", "desorption": {"log10_rate_constant_per_second": {"r²SCAN+rVV10": ["at once", "at once", "at once"], "rev-vdW-DF2": ["at once", "at once", "at once"], "optB88-vdW": [12.8, 12.9, 13.0], "HSE06-D3(BJ)": [12.6, 12.7, 12.8], "ωB97M-V": ["at once", "at once", 13.1]}}}, "fastest_reaction_by_r²SCAN+rVV10_at_250_C": {"equation": "OH* + H₂ → H* + H₂O", "doubts": ["Its top is the highest structure on the lowest way through all that DFT's search calculated, and may be no true saddle.", "Some of these results are doubtful; see the notes after them."], "sort": "condensation of its H–H with the face's O–H group", "lengths_at_its_top_Å": {"H–H, parting": 1.04, "H–O, forming": 1.22, "Mo–H, forming": 2.0}, "barrier_eV": {"r²SCAN+rVV10": 1.15, "rev-vdW-DF2": 1.14, "optB88-vdW": 1.17, "HSE06-D3(BJ)": 1.1, "ωB97M-V": 1.41, "spread": "0.31 eV (27%)"}, "top_eV": {"r²SCAN+rVV10": 1.03, "rev-vdW-DF2": 1.02, "optB88-vdW": 1.03, "HSE06-D3(BJ)": 0.94, "ωB97M-V": 1.29, "spread": "0.35 eV (34%)"}, "reaction_energy_with_the_by_product_in_the_gas_eV": {"r²SCAN+rVV10": 1.98, "rev-vdW-DF2": 1.87, "optB88-vdW": 1.92, "HSE06-D3(BJ)": 1.58, "ωB97M-V": 1.69, "spread": "0.40 eV (20%)"}, "desorption_barrier_of_the_by_product_eV": {"r²SCAN+rVV10": 1.81, "rev-vdW-DF2": 1.64, "optB88-vdW": 1.67, "HSE06-D3(BJ)": 1.67, "ωB97M-V": 1.6, "spread": "0.21 eV (12%)"}, "vibrations": "calculated", "log10_prefactor_per_second_at_250_C": 10.7, "notes_on_the_results": {"doubts": ["An approximate top stands in for its transition state, so its rate is rough."]}}, "log10_rate_of_the_fastest_reaction_per_site_per_second": {"rev-vdW-DF2": [-14.7, -8.6], "optB88-vdW": [-15.0, -12.1, -9.0], "HSE06-D3(BJ)": [-11.1, -8.8, -6.3], "ωB97M-V": [-13.1, -7.5]}, "other_reactions": [{"equation": "H₂ → H* + H*", "doubts": ["Some of these results are doubtful; see the notes after them."], "r²SCAN+rVV10": {"top_eV": 1.52, "reaction_energy_eV": 1.02}, "notes_on_the_results": {"doubts": ["At 250 °C its product mostly falls back.", "Its reaction energy is that of a lower form of the product, to which no way was calculated."]}}], "notes_on_the_results": {"doubts": ["D3's coefficients for Mo switch near these structures, by a step of about 0.18 eV for each such atom, so HSE06-D3(BJ)'s values are less sure."]}}}, "co_reactant_on_what_the_precursor_leaves_at_250_C": {"oxidised Mo": {"cell": "1.46 nm², 130 atoms before the gas, 1×1 k-points and 540 eV", "doubts": ["Some of these results are doubtful; see the notes after them."], "whole_molecule": {"held_by": "2 bonds between its H and the face's Ru", "shortest_distances_Å": {"its H to the face's Ru": 1.79}, "its_most_stretched_bond": "H–H, by 12%", "bader_charge_of_the_bound_molecule_e": 0.04, "binding_energy_eV": {"r²SCAN+rVV10": -0.2, "rev-vdW-DF2": -0.26, "optB88-vdW": -0.2, "HSE06-D3(BJ)": -0.73, "spread": "0.53 eV (265%)"}, "vibrations": "calculated", "desorption": {"log10_rate_constant_per_second": {"r²SCAN+rVV10": ["at once", "at once", "at once"], "rev-vdW-DF2": ["at once", "at once", "at once"], "optB88-vdW": ["at once", "at once", "at once"], "HSE06-D3(BJ)": [7.8, 9.2, 10.2]}}}, "fastest_reaction_by_r²SCAN+rVV10_at_250_C": {"equation": "Ru(cymene)* + H₂ → RuH(cymene)* + H*, with that H on an atom that held the fragment", "doubts": ["Some of these results are doubtful; see the notes after them."], "sort": "scission of its H–H bond across the fragment's bond to the face", "lengths_at_its_top_Å": {"H–H, parting": 0.97, "H–O, forming": 1.3, "Ru–H, forming": 1.7}, "bader_charge_of_the_gas's_atoms_at_its_end_e": 0.46, "barrier_eV": {"r²SCAN+rVV10": 0.35, "rev-vdW-DF2": 0.28, "optB88-vdW": 0.32, "HSE06-D3(BJ)": 0.27, "spread": "0.08 eV (23%)"}, "reaction_energy_eV": {"r²SCAN+rVV10": -0.76, "rev-vdW-DF2": -0.61, "optB88-vdW": -0.57, "HSE06-D3(BJ)": -1.23, "spread": "0.66 eV (87%)"}, "vibrations": "calculated and estimated", "log10_prefactor_per_second_at_250_C": 12.8, "notes_on_the_results": {"doubts": ["A constrained structure stands in for its transition state, so its rate is rough. By r²SCAN+rVV10 at 250 °C its product mostly falls back, so its rate rests on the assumed further step, and would be higher if that is quicker.", "Its reaction energy is that of a lower form of the product, to which no way was calculated."]}}, "other_reactions": [{"equation": "Ru(cymene)* + H₂ → Ru(H₂)* + cymene", "doubts": ["Some of these results are doubtful; see the notes after them."], "notes_on_the_results": {"doubts": ["Its top is a constrained structure, and no saddle."]}}], "notes_on_the_results": {"doubts": ["The face has rearranged under the bound molecule, in that 2 of its Ru–O bonds parted. The binding includes that, and no barrier to it was searched for.", "D3's coefficients for Mo switch near these structures, by a step of about 0.18 eV for each such atom, so HSE06-D3(BJ)'s values are less sure."]}}}, "comparison": {"about": "These are calculated steps on ideal slabs, and no forecast of whether or where a film grows, even where the methods agree. A rule that we built on such steps called 22 of 50 published cases of selective deposition rightly (44%), where always saying “no selectivity” gets 25. What follows comes from the same states as the rates above. The precursor's uptake is how often an empty site gains it for at least a second. Where the bound molecule stays that long, every collision is assumed to count, less any that a calculated saddle before that state turns back. Otherwise it's the collisions times the chance of its likeliest reaction that leaves its central atom there. It has a range where a product can fall back or carry that atom off, or where the whole molecule, if it ignored its neighbours, would fill most sites but leaves within a second, as the further step that uses that state up takes a second or no time. Where r²SCAN+rVV10 has a by-product leave within that second, its calculated exit is the further step, and gives no range.", "log10_of_the_precursor's_uptake_on_oxidised Mo_over_that_on_SiO₂": {"r²SCAN+rVV10": ["1.3 to 7.1", "2.3 to 9.6", "-2.8 to 9.4"], "rev-vdW-DF2": ["3.1 to 9.8", "-5.8 to 11.0", "-4.9 to 5.3"], "optB88-vdW": ["0.0 to 4.1", "0.0 to 6.6", "-3.0 to 6.4"], "HSE06-D3(BJ)": ["1.0 to 8.2", "2.1 to 10.5", "2.9 to 10.3"], "spread": [5.7, 8.1, 7.8]}, "at_250_C": "By r²SCAN+rVV10, on oxidised Mo the precursor binds by 2.2 eV and stays, and is assumed to be taken up at every collision, which is an upper limit, as any barrier on its way in is left out. On oxidised Mo it has no bond, and is held only as an ion (+1.0 e), so that binding probably weakens as more arrive. On SiO₂ the precursor is taken up by reacting (O–H* + Ru(cymene)(chd) → O–Ru(cymene)(chd·H)*), at about 10^-5 s⁻¹, or at about 10^2 s⁻¹ if that product, which can fall back, is used up at once. On SiO₂ that reaction may have an easier way than the one that is given, so the rate may be too low. Its calculated uptake is at least tenfold faster on oxidised Mo by r²SCAN+rVV10 and HSE06-D3(BJ), but left undecided between the two by rev-vdW-DF2 and optB88-vdW."}, "run_times": {"about": "Measured hours of all the calculations that this pair draws on, most of which other records share. A card is a GPU.", "programs": ["dft", "dft", "PET-MAD-S 1.6.0", "dft-python", "simple-dftd3 1.7"], "r²SCAN+rVV10": {"core_hours": 2743.07}, "rev-vdW-DF2": {"core_hours": 56.7}, "optB88-vdW": {"core_hours": 54.72}, "HSE06-D3(BJ)": {"core_hours": 157.97, "card_hours": 0.17}, "ωB97M-V": {"core_hours": 254.91, "card_hours": 0.39}, "searches, and other runs": {"core_hours": 729.42, "card_hours": 0.68}}}